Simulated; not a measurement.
{"formula": "CaGa2Te4", "space_group": "I422", "property": "electronic permittivity and Born charges", "method": {"name": "HSE06 perturbation theory, with the ions held, on the structure from r²SCAN+rVV10", "program": "dft", "known_error": "In our tests of HSE06 on 19 crystals without moments, the electronic permittivity was typically 2% from the measured one, and at worst 35% too low."}, "notes": ["The indices and the reflectance, at normal incidence, hold well below the gap and above the vibrations, and the polarisability is by Clausius and Mossotti's relation. A single permittivity is a mean over directions, and the single index and the reflectance follow from the mean electronic permittivity. The principal indices are listed lowest first, and the birefringence is their spread.", "Tensors have x along a and y in the plane of a and b, and a Born tensor is that of the atom at its site's listed position, with a row for each direction of the field.", "The structure's stability wasn't tested in HSE06.", "The values leave out spin–orbit coupling.", "The remaining notes are on the crystal's structure and ground state.", "With spin–orbit coupling a gap in r²SCAN+rVV10 is usually too narrow, so it needn't be nearer the real one than the gap without."], "caution": "Some of these results are doubtful; see the notes after them.", "values": {"electronic_permittivity": 8.79, "refractive_index": 2.96, "principal_refractive_indices": [2.798, 2.798, 3.272], "birefringence": 0.473, "reflectance_below_the_gap": 0.246, "electronic_polarisability_Å3_per_formula_unit": 37.3, "electronic_permittivity_tensor": [[7.83, 0, 0], [0, 7.83, 0], [0, 0, 10.7]], "born_charges_e": [{"site": "Ca", "mean": 2.89, "tensor": [[3.15, 0, 0], [0, 3.15, 0], [0, 0, 2.37]]}, {"site": "Ga", "mean": 2.8, "tensor": [[2.38, 0, 0], [0, 2.34, 0], [0, 0, 3.7]]}, {"site": "Te", "mean": -2.12, "tensor": [[-1.97, -0.21, -0.28], [-0.21, -1.97, 0.28], [-0.49, 0.49, -2.44]]}]}, "structure": {"cell": {"a": 8.061, "c": 6.657}, "sites": [["Ca", "2a", 0, 0, 0], ["Ga", "4c", 0, 0.5, 0], ["Te", "8j", 0.179, 0.679, 0.25]], "relaxed_in": "r²SCAN+rVV10", "starting_structure": "a calculated one from the Alexandria database"}, "ground_state": {"method": "r²SCAN+rVV10", "program": "dft", "energy_above_hull_meV_per_atom": 40, "magnetic_order": "none"}, "notes_on_the_results": {"notes": ["Those differ slightly, which adds to the error of any difference between the runs, and can by itself fail a check.", "The field's first k-mesh was too coarse, so HSE06's response is from a finer one.", "Where the gap without exact exchange is narrow or closed, as it is here, HSE06's electronic permittivity can be far off.", "The remaining notes are on the crystal's structure and ground state.", "Another structure of this formula, one built by analogy with a form of SrGa₂Te₄, in space group Cccm, lies 18 meV per atom below the crystal.", "In r²SCAN+rVV10, a gap as narrow as this crystal's is often half the real one, or less."]}, "run_times": {"this_property": ["HSE06 single point (7 atoms, 45 k-points): 22 s on 16 vCPUs (Intel Xeon).", "HSE06 DFPT permittivity and Born charges with their ground state (7 atoms, 45 k-points): 6.5 min on 32 vCPUs (Intel Xeon).", "r²SCAN DFPT permittivity and Born charges with their ground state (7 atoms, 45 k-points): 3.6 min on 4 vCPUs (Intel Xeon).", "r²SCAN DFPT permittivity and Born charges with their ground state (7 atoms, 192 k-points, 8×8×8 k-mesh for the density and further k-points of its own for the field's response): 42 s on 16 vCPUs (AMD EPYC).", "HSE06 DFPT permittivity and Born charges with their ground state (7 atoms, 6×6×6 k-mesh, further k-points of its own for the field's response): 2.5 min on 32 vCPUs (Intel Xeon).", "Together these used 5.3 vCPU-hours."]}}